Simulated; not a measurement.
{"formula": "Cs3Li2NpBr9", "space_group": "P-3m1", "property": "magnetic ordering temperature, exchange couplings and magnons", "method": {"name": "r²SCAN+U (U = 1 eV on Np) fit to collinear orders' energies, with a classical Monte Carlo", "program": "The DFT code and UppASD 6.0.2", "known_error": "Our tests had too few crystals with such spins to give its error."}, "notes": ["These values belong to the calculated collinear order, which may well not be the real one, and another order would have others.", "The couplings are from the energies of collinear orders, with the relaxed crystal held. 6 runs were made, in cells of up to 30 atoms. The k-meshes have 9 to 12 points.", "The Curie–Weiss temperature is much rougher than an ordering temperature, and can have the wrong sign where couplings compete.", "With the same couplings, quantum spins S would have mean-field and Curie–Weiss temperatures (S + 1)/S times as large as these classical ones.", "With a U the couplings and magnons may still be too strong. Classical spins order too low, which can hide that in the temperature.", "The remaining notes are on the crystal's structure and ground state.", "The ground state's moments on neptunium are the spins alone, without the orbital moments that spin–orbit coupling brings. The real moments on neptunium, and their order, may be quite different, or they may vanish.", "r²SCAN+U can choose the wrong magnetic order, or give one to a crystal that really has none."], "caution": "Some of these results are doubtful; see the notes after them.", "values": {"neel_temperature_K": null}, "structure": {"cell": {"a": 7.868, "c": 9.805}, "sites": [["Cs", "1a", 0, 0, 0], ["Cs", "2d", "1/3", "2/3", 0.3063], ["Li", "2d", "1/3", "2/3", 0.8988], ["Np", "1b", 0, 0, 0.5], ["Br", "3e", 0.5, 0, 0], ["Br", "6i", 0.1662, 0.8338, 0.6619]], "relaxed_in": "r²SCAN+U (U = 1 eV on Np)", "starting_structure": "a calculated one from the Alexandria database"}, "ground_state": {"method": "r²SCAN+U", "program": "dft", "energy_above_hull_meV_per_atom": 17, "magnetic_order": "antiferromagnetic", "kind_of_order_is_decided_in_this_method": false}, "notes_on_the_results": {"notes": ["Because of the f moments of Np, none of the figures below is given as a value.", "They are fitted to E = −Σ J e·e over pairs of unit vectors, so a positive J favours parallel spins. There are 2 couplings, out to 9.8 Å, which take in those of longer bonds. Of the couplings, 1 is too small to tell from none, and taken as none. The fit misses the energies by 0.02 meV per spin, where those energies span 0.37 meV per spin. So large a misfit could hide weak couplings that matter, so the results are rough. The spins are Np 3.0 μB, by the orders' net moments. Spin–orbit coupling is left out, and the functional describes the f moments of Np badly, so what follows may be far from the truth.", "The chief couplings in meV, each with the first atom's number of such neighbours and how their spins lie: Np–Np −0.09 (6 at 7.87 Å, 67% opposed).", "All of one atom's couplings add up to: Np +0.17 meV. In such a sum each counts as positive where it favours this order. In the model, parallel spins lie 0.35 meV per spin above this order, with the structure held.", "Cooled in UppASD, the model ends in a spiral or canted state, 0.04 meV per spin below this order. That gain is 33.3% of the cooled state's energy. In that state the Np–Np pairs at 7.87 Å that are parallel in this order have a mean cosine of −0.50, and the Np–Np pairs at 7.87 Å that are opposed in this order have a mean cosine of −0.50.", "In a classical Monte Carlo (UppASD) the cooled state orders at 0.31 K, against 1.0 K in mean field. That state isn't the collinear order that was calculated. In one direction its order has next to no stiffness, since its layers or chains are hardly coupled or since couplings cancel, and a lone layer or chain of such spins never quite orders. So the Monte Carlo's figure is only an estimate: the temperature at which the order spreads across the finite sample that was simulated, or across one of its layers. Whether and where the real crystal orders would depend on its anisotropy and on quantum fluctuations, which are left out. The Curie–Weiss temperature is −2.0 K for these classical spins.", "The remaining notes are on the crystal's structure and ground state.", "The magnetic order is undecided, since the lowest states are too close to rank with confidence. The spins lie 7.9 Å or more apart and hardly couple, so they would be paramagnetic at all but the lowest temperatures."]}, "run_times": {"this_property": ["r²SCAN+U single point, 4 runs (30 atoms, 12 k-points, spin-polarised): 45 to 66 s each on 16 vCPUs (Intel Xeon), summing to 3.4 min.", "r²SCAN+U single point, 2 runs (30 atoms, 9 k-points, spin-polarised): 81 s to 2.2 min each on 4 vCPUs (Intel Xeon).", "UppASD, classical Heisenberg Monte Carlo temperature scan with the model's ground state (2 spins and 6 couplings per cell, supercells of some thousands of spins): 36 s on 16 vCPUs (AMD EPYC).", "Together these used 79 vCPU-minutes."]}}